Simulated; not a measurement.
{"formula": "BaCaCuO3", "space_group": "C2/m", "property": "electric field gradients and quadrupole couplings", "method": {"name": "r²SCAN+U (U = 3 eV on Cu)", "program": "dft", "known_error": "In our tests on 74 crystals, none a known magnet or with a U, 83 quadrupole couplings lay typically 10% from the measured ones, but small ones can be far off, and in four salts with nearly degenerate d orbitals Fe's Mössbauer splittings were mostly 1.6 to 3 times too large."}, "notes": ["The gradients are for atoms at rest. Vzz is the tensor's principal value of largest size. A coupling is the size of eQVzz/h, for the isotope's tabulated quadrupole moment Q (Stone, IAEA, INDC(NDS)-0833, 2021). A site's number counts its element's sites in the structure's order.", "The gradients are those of the magnetic state, whose order, uneven filling of the orbitals or slight distortion can give a site a gradient or an asymmetry that the structure's symmetry forbids. Where it makes a site's atoms differ, the largest is given. An NQR line leaves out the hyperfine field of that order, which would split it.", "The remaining notes are on the crystal's structure and ground state.", "In our tests on ten oxides and oxychlorides of divalent Cu, the gap in r²SCAN with a U missed measured ones by 0.4 eV on average, and was from 1.0 too narrow to 0.4 too wide.", "r²SCAN+U can choose the wrong magnetic order, or give one to a crystal that really has none."], "caution": "Some of these results are doubtful; see the notes after them.", "values": {"sites": {"Ba": {"Vzz_1e21_V_per_m2": -12.8, "asymmetry": 0.11, "isotope": "137Ba", "quadrupole_coupling_size_MHz": 73.0, "highest_NQR_line_MHz": 36.6}, "Ca": {"Vzz_1e21_V_per_m2": -0.79, "asymmetry": 0.44, "isotope": "43Ca", "quadrupole_coupling_size_MHz": 0.784, "highest_NQR_line_MHz": 0.165}, "Cu": {"Vzz_1e21_V_per_m2": 1.2, "asymmetry": 0.96, "Vzz_axis": "along b (towards a neighbouring O)", "isotope": "63Cu", "quadrupole_coupling_size_MHz": 6.39, "highest_NQR_line_MHz": 3.65}, "O1": {"Vzz_1e21_V_per_m2": 11.7, "asymmetry": 0.42, "isotope": "17O", "quadrupole_coupling_size_MHz": 7.25, "highest_NQR_line_MHz": 2.11}, "O2": {"Vzz_1e21_V_per_m2": 6.73, "asymmetry": 0.35, "isotope": "17O", "quadrupole_coupling_size_MHz": 4.17, "highest_NQR_line_MHz": 1.22}, "O3": {"Vzz_1e21_V_per_m2": 5.9, "asymmetry": 0.27, "isotope": "17O", "quadrupole_coupling_size_MHz": 3.65, "highest_NQR_line_MHz": 1.08}}}, "structure": {"cell": {"a": 13.048, "b": 3.909, "c": 7.135, "beta": 105.4}, "sites": [["Ba", "4i", 0.145, 0, 0.0773], ["Ca", "4i", 0.1488, 0, 0.5687], ["Cu", "4i", 0.4981, 0, 0.7131], ["O", "4i", 0.001, 0, 0.286], ["O", "4i", 0.3412, 0, 0.6483], ["O", "4i", 0.3474, 0, 0.2018]], "relaxed_in": "r²SCAN+U (U = 3 eV on Cu)", "starting_structure": "a calculated one from the Alexandria database"}, "ground_state": {"method": "r²SCAN+U", "program": "dft", "energy_above_hull_meV_per_atom": 41, "magnetic_order": "antiferromagnetic"}, "notes_on_the_results": {"notes": ["By Löwdin's projections, Cu's d orbitals hold 9.37 electrons, and dxy + dx²−y² − (dxz + dyz)/2 − dz² is +0.22, with z along the axis of Vzz. These counts move charge from anions to cations, so they compare only between sites with like neighbours, and to about 0.03 electron. A positive imbalance makes Vzz more positive, but uneven p orbitals, which aren't counted, often outweigh it.", "Where the asymmetry is near 1, Vzz's sign and axis say little.", "The remaining notes are on the crystal's structure and ground state.", "The electrons with a U may settle in several states, and this is the lowest that a search found in this cell."]}, "run_times": {"this_property": ["r²SCAN+U single point with electric field gradients (24 atoms, 120 k-points, spin-polarised): 41 s on 16 vCPUs (AMD EPYC).", "r²SCAN+U single point (24 atoms, 120 k-points, spin-polarised): 47 s on 16 vCPUs (AMD EPYC).", "Together these used 23 vCPU-minutes."]}}